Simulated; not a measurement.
{"formula": "La2NiRhO6", "space_group": "C2/m", "property": "relaxed structure and formation energy", "method": {"name": "r²SCAN+U (U = 2.4 eV on Ni)", "program": "dft", "known_error": "On oxides and halides with a U in our tests, it missed measured formation enthalpies by 0.03 eV per atom and volumes by 1% on average. Its competing phases and elements may have used any of our builds. Put on one zero, their energies agreed within 0.13 meV per atom in nine of ten, but about one magnetic run in fifty ended in another state."}, "notes": ["A learned potential took the relaxation's first steps, and DFT finished it. No distortion of lower symmetry was looked for, except any that an order of spins or orbitals brings, so the crystal may be unstable against one.", "The hull is built from a list of measured and predicted phases of these elements, in the same method. Most of those were relaxed by a learned potential and then loosely by DFT, which in a few left the potential's cell as it was.", "The energies of the metals with a U, and of O₂, F₂ and Cl₂, each have a shift that is fitted to measured formation enthalpies.", "A label such as O1 counts that element's sites, in the structure's order.", "The formation energy is relative to double hcp La, Ni's fitted energy, fcc Rh and O₂'s fitted energy.", "The calculation leaves out spin–orbit coupling, which is strong on Rh, and can change or remove the moments, and with them the order and any gap.", "r²SCAN+U can choose the wrong magnetic order, or give one to a crystal that really has none."], "caution": "Some of these results are doubtful; see the notes after them.", "structure": {"cell": {"a": 9.726, "b": 5.464, "c": 5.611, "beta": 124.9}, "sites": [["La", "4i", 0.2508, 0, 0.7438], ["Ni", "2a", 0, 0, 0], ["Rh", "2d", 0, 0.5, 0.5], ["O", "4i", 0.2513, 0, 0.1628], ["O", "8j", 0.0512, 0.2509, 0.307]], "relaxed_in": "r²SCAN+U (U = 2.4 eV on Ni)", "before_relaxation": {"source": "a calculated one from the Open Quantum Materials Database", "space_group": "R-3", "cell": {"a": 5.658, "c": 13.14}, "sites": [["La", "6c", 0, 0, 0.2502], ["Ni", "3a", 0, 0, 0], ["Rh", "3b", 0, 0, 0.5], ["O", "18f", 0.0032, 0.4208, 0.2504]]}}, "values": {"formation_energy_eV_per_atom": -2.503, "energy_above_hull_meV_per_atom": 10, "band_gap_eV": 0.0, "states_at_fermi_level_per_eV_per_atom": 0.08, "unenhanced_sommerfeld_coefficient_mJ_per_K2_per_mol_of_atoms": 0.19, "density_g_per_cm3": 7.27, "volume_Å3_per_atom": 12.23, "magnetic_order": "ferromagnetic", "kind_of_order_is_decided_in_this_method": false, "net_moment_μB_per_formula_unit": 3.0, "dimensions_of_bonding": 3, "is_polar": false, "nearest_neighbours_Å": {"Rh–O": 1.97, "Ni–O": 2.03, "La–O": 2.35}, "neighbours": {"La": "11 O at 2.35 to 3.13 Å [1 more O at 3.26 Å]", "Ni": "6 O (4 at 2.03 and 2 at 2.06 Å) [NiO₆ octahedron, angles 85 to 95°]", "Rh": "6 O (4 at 1.97 and 2 at 2.05 Å) [RhO₆ octahedron]", "O1": "1 Rh at 2.05 Å, 1 Ni at 2.06 Å (Rh–O–Ni 152°) and 3 La (1 at 2.35 and 2 at 2.78 Å)", "O2": "1 Rh at 1.97 Å, 1 Ni at 2.03 Å (Rh–O–Ni 156°) and 4 La (2 at 2.49 to 2.50 and 2 at 3.10 to 3.13 Å)"}, "shortest_distances_of_other_pairs_Å": {"La–Ni": 3.38, "La–Rh": 3.39, "La–La": 3.86, "Ni–Rh": 3.92}, "lowest_mixture_of_other_formulas": [{"formula": "La5Rh2O12", "space_group": "C2/m", "share_of_atoms": 0.633, "formation_energy_eV_per_atom": -2.885, "structure_is_from": "Alexandria"}, {"formula": "NiO", "space_group": "Fm-3m", "share_of_atoms": 0.2, "formation_energy_eV_per_atom": -1.234, "structure_is_from": "the Materials Project"}, {"formula": "LaRhO3", "space_group": "Pnma", "share_of_atoms": 0.167, "formation_energy_eV_per_atom": -2.478, "structure_is_from": "the Materials Project"}], "energy_above_that_mixture_meV_per_atom": -16}, "notes_on_the_results": {"notes": ["The states at the Fermi level are averaged over about 0.1 eV. Its bands overlap so little that this average may be what gives it most of them, so they and the Sommerfeld coefficient are only rough.", "The crystal's relaxation began in space group R-3 with 10 atoms in the primitive cell, and didn't keep that symmetry.", "Through its 11 O, La shares faces with 4 La, 3 Ni and 3 Rh, edges with 2 La, 1 Ni and 1 Rh, and corners with 10 La. Through its 6 O, Ni shares faces with 6 La, edges with 2 La, and corners with 6 Rh. Through its 6 O, Rh shares faces with 6 La, edges with 2 La, and corners with 6 Ni.", "The crystal lies 10 meV per atom above another structure of this formula, one from the Materials Project in space group P2_1/c. That structure has a formation energy of −2.512 eV per atom and 12.3 Å³ per atom, and is listed with 20 atoms in its primitive cell. On its own mesh of k-points, that structure's gap is 0.3 eV in r²SCAN+U (a full calculation may find another magnetic order, and a gap that differs by about 1 eV).", "The magnetic order is undecided, since the lowest states are too close to rank with confidence.", "Occupations of the d shells' natural orbitals, out of 1 for each spin, with U = 2.4 eV on Ni: Ni, majority 1.00 × 3, 0.98 × 2 and minority 0.99 × 2, 0.97, 0.16 × 2.", "The electrons with a U may settle in several states, and this is the lowest that a search found in this cell.", "Any gap is under 0.05 eV, as the valence and conduction bands touch or nearly do. They are at most 0.03 eV apart.", "The crystal comes out as a metal with its U, which suits insulators: a U favours moments, and an order of charges or orbitals that would open a gap can be missed."]}, "run_times": {"relaxation_and_ground_state": ["The learned potential PET-OMat, first guess at the structure, which DFT may not use (10 atoms): 8 s on 4 vCPUs (Intel Xeon).", "r²SCAN+U single point, 11 runs (10 atoms): from 9 s (80 k-points, spin-polarised) to 30 s (7×7×7 k-mesh, spin-polarised) on 4 vCPUs (AMD EPYC), summing to 3.1 min.", "r²SCAN+U single point, 28 runs (spin-polarised): from 10 s (20 atoms, 81 k-points, light settings) to 3.2 min (40 atoms, 288 k-points) on 16 vCPUs, summing to 17 min.", "r²SCAN+U search for the lowest filling of the orbitals, 3 runs (spin-polarised, light settings): from 22 s (10 atoms, 3×3×3 k-mesh) to 51 s (40 atoms, 6 k-points) on 4 vCPUs (AMD EPYC), summing to 1.9 min.", "r²SCAN+U relaxation, 16 runs: from 28 s (10 atoms, 7×7×7 k-mesh, 8 steps) to 5.7 min (40 atoms, 84 k-points, spin-polarised, 11 steps) on 16 vCPUs (AMD EPYC), summing to 34 min.", "r²SCAN+U single point with band energies, 2 runs (10 atoms, 9×9×9 k-mesh, spin-polarised): 30 s (bands at 22 k-points) and 56 s (bands at 871 k-points) on 16 vCPUs (AMD EPYC).", "Together these used 14 vCPU-hours."]}}